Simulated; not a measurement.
{"formula": "GdIrZn4", "space_group": "F-43m", "property": "effective masses", "method": {"name": "r²SCAN without spin–orbit coupling or phonons, as the bare bands' conductivity masses, averaged over each edge's carriers at 300 K", "program": "The DFT code and BoltzTraP2 26.3.1", "known_error": "We have no test on magnets, whose masses depend strongly on the functional."}, "notes": ["The distance to the next band is the least at one k-point, among the states within 0.1 eV of the edge.", "Spin–orbit coupling on its heavy atoms can change the masses markedly.", "The moments are held in their order, which a real crystal may have lost at 300 K. Another order, even of nearly the same energy, can halve or double a heavy mass.", "The remaining notes are on the crystal's structure and ground state.", "In an intermetallic compound, boride, carbide or silicide of a transition metal, the gap in r²SCAN can be too wide as well as too narrow.", "r²SCAN can choose the wrong magnetic order, or give one to a crystal that really has none."], "values": {"electron_mass_mₑ": 1.2, "electron_density_of_states_mass_mₑ": 2.4, "effective_density_of_conduction_states_at_300_K_per_cm3": 9.2e+19, "distance_to_the_next_conduction_band_of_its_spin_eV": 0.32, "hole_mass_mₑ": 0.19, "hole_density_of_states_mass_mₑ": 0.67, "effective_density_of_valence_states_at_300_K_per_cm3": 1.4e+19, "distance_to_the_next_valence_band_of_its_spin_eV": 0.67}, "structure": {"cell": {"a": 7.189}, "sites": [["Gd", "4a", 0, 0, 0], ["Ir", "4c", 0.25, 0.25, 0.25], ["Zn", "16e", 0.6237, 0.6237, 0.6237]], "relaxed_in": "r²SCAN", "starting_structure": "a calculated one from the Open Quantum Materials Database"}, "ground_state": {"method": "r²SCAN", "program": "dft", "energy_above_hull_meV_per_atom": 2, "magnetic_order": "antiferromagnetic"}, "notes_on_the_results": {"notes": ["The magnetic cell is twice as large as the crystal's primitive cell. That folds the bands, so the next band can be the same one, brought from another wavevector."]}, "run_times": {"this_property": ["r²SCAN single point with band energies, 6 runs (12 atoms, 256 k-points, spin-polarised): from 22 s (bands at 35 k-points) to 88 s (bands at 320 k-points) on 16 vCPUs (Intel Xeon), summing to 6.6 min.", "BoltzTraP2, band interpolation and Boltzmann transport (12 atoms, 8 bands, 728 irreducible k-points): 21 s on 4 vCPUs (Intel Xeon).", "Together these used 1.8 vCPU-hours."]}}